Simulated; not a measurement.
{"formula": "K2AgBaBr5", "space_group": "Cmc2_1", "property": "Bader charges", "method": {"name": "r²SCAN+rVV10, with Bader's analysis of the density", "program": "our DFT code", "known_error": "In our tests on over 100 crystals, our DFT code's and VASP's mean charges of an element differed by 0.01 e in the median, and by about 0.3 e at most, in perchlorates, where our DFT code's match a calculation with all the electrons."}, "notes": ["Sites are numbered by element in the order of the structure's list, and are given only where an element's atoms differ by 0.05 e or more.", "A Bader charge is not an oxidation state: in a salt it's usually smaller, and in an alloy it also counts how the atoms share the space.", "Our own script averages the atoms' charges, and gives any maximum of the density on a bond between two like atoms of a non-metal or metalloid to those atoms.", "The remaining notes are on the crystal's structure and ground state.", "r²SCAN+rVV10 puts Cu's and Ag's filled d levels too high, so such a compound's gap is typically 1 to 2 eV too narrow, and can close."], "caution": "The crystal's structure or ground state is in some doubt; see the notes after the results.", "values": {"mean_charges_e": {"K": 0.86, "Ag": 0.44, "Ba": 1.54, "Br": -0.74}, "charges_of_unlike_sites_e": {"Br1": -0.62, "Br2": -0.8, "Br3": -0.8, "Br4": -0.78, "Br5": -0.7}, "mean_basin_volumes_Å3": {"K": 22.4, "Ag": 23.9, "Ba": 27.6, "Br": 40.8}}, "structure": {"cell": {"a": 4.609, "b": 19.232, "c": 13.56}, "sites": [["K", "4a", 0, 0.1108, 0], ["K", "4a", 0, 0.1182, 0.3745], ["Ag", "4a", 0, 0.4841, 0.2251], ["Ba", "4a", 0, 0.2016, 0.6808], ["Br", "4a", 0, 0.04, 0.6328], ["Br", "4a", 0, 0.2947, 1.0182], ["Br", "4a", 0, 0.3056, 0.3414], ["Br", "4a", 0, 0.366, 0.6834], ["Br", "4a", 0, 0.5005, 0.9167]], "relaxed_in": "r²SCAN+rVV10", "starting_structure": "a calculated one from the Alexandria database"}, "ground_state": {"method": "r²SCAN+rVV10", "program": "our DFT code", "energy_above_hull_meV_per_atom": 50, "magnetic_order": "none"}, "notes_on_the_results": {"notes": ["The remaining notes are on the crystal's structure and ground state.", "The crystal's relaxation moved far from the starting structure."]}, "run_times": {"this_property": ["Our DFT code, r²SCAN+rVV10 single point with Bader charges (18 atoms, 80 k-points): 37 s on 16 vCPUs (Intel Xeon)."]}}